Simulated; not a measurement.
{"formula": "HfCuIn", "space_group": "Cmcm", "property": "electric field gradients and quadrupole couplings", "method": {"name": "r²SCAN", "program": "dft", "known_error": "In our tests on 74 crystals, 83 quadrupole couplings of various elements lay typically 10% from the measured ones, and within 25% four times in five, though small ones can be far off."}, "notes": ["The gradients are for atoms at rest. Vzz is the tensor's principal value of largest size. A coupling is the size of eQVzz/h, for the isotope's tabulated quadrupole moment Q (Stone, IAEA, INDC(NDS)-0833, 2021).", "Spin–orbit coupling is left out, which can move the gradients at and beside Hf and In. In our tests it moved some heavy elements' by next to nothing, and Bi's in Bi₂Se₃ by over half."], "caution": "Some of these results are doubtful; see the notes after them.", "values": {"sites": {"Hf": {"Vzz_1e21_V_per_m2": 4.92, "asymmetry": 0.7, "isotope": "177Hf", "quadrupole_coupling_size_MHz": 401, "highest_NQR_line_MHz": 81.5}, "Cu": {"Vzz_1e21_V_per_m2": -0.77, "asymmetry": 0.88, "Vzz_axis": "along c", "isotope": "63Cu", "quadrupole_coupling_size_MHz": 4.08, "highest_NQR_line_MHz": 2.29}, "In": {"Vzz_1e21_V_per_m2": -9.32, "asymmetry": 0.77, "isotope": "115In", "quadrupole_coupling_size_MHz": 174, "highest_NQR_line_MHz": 27.6}}}, "structure": {"cell": {"a": 4.377, "b": 11.19, "c": 4.375}, "sites": [["Hf", "4c", 0, 0.1024, 0.25], ["Cu", "4c", 0, 0.7507, 0.25], ["In", "4c", 0, 0.3995, 0.25]], "relaxed_in": "r²SCAN", "starting_structure": "a guess, made by putting other elements into a known structure and scaling its cell"}, "ground_state": {"method": "r²SCAN", "program": "dft", "energy_above_hull_meV_per_atom": 58, "magnetic_order": "none"}, "notes_on_the_results": {"notes": ["By Löwdin's projections, Cu's d orbitals hold 9.69 electrons, and dxy + dx²−y² − (dxz + dyz)/2 − dz² is −0.01, with z along the axis of Vzz. These counts move charge from anions to cations, so they compare only between sites with like neighbours, and to about 0.03 electron. A positive imbalance makes Vzz more positive, but uneven p orbitals, which aren't counted, often outweigh it.", "At Hf and In, a coarser mesh of k-points may change the gradient by up to a quarter, or by 0.04 × 10²¹ V/m² where it is small.", "Where the asymmetry is near 1, Vzz's sign and axis say little."]}, "run_times": {"this_property": ["r²SCAN single point with electric field gradients (6 atoms, 3,840 k-points): 20 s on 16 vCPUs (Intel Xeon).", "r²SCAN single point with electric field gradients (6 atoms, 1,760 k-points): 85 s on 4 vCPUs (Intel Xeon).", "r²SCAN single point (6 atoms, 864 k-points): 36 s on 4 vCPUs (Intel Xeon).", "Together these used 13 vCPU-minutes."]}}